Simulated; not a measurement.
{"formula": "CrTa2F12", "space_group": "P-1", "property": "magnetic ground state among collinear orders", "method": {"name": "r²SCAN+U+rVV10 (U = 1 eV on Cr)", "program": "dft", "known_error": "On oxides and halides with a U in our tests, it told rightly whether a magnet has a net moment or is an antiferromagnet in 158 of 184, missed measured ordered moments by 0.3 μB on average, and gave an order to 10 of 11 that really have none. Its competing phases and elements may have used one too. Put on one zero, their energies agreed within 0.13 meV per atom in nine of ten, but about one magnetic run in fifty ended in another state."}, "notes": ["The moments are spins alone, and a site's is that within a sphere whose radius is about 0.4 of its atom's shortest bond.", "The values with spin–orbit coupling rest on a further run, with no atom moved and the spins started along c. All the others leave it out.", "In our tests on five chlorides and bromides, the gap in r²SCAN with a U was up to 1.5 eV too narrow. We have tested no fluoride, whose gap may be several eV too narrow."], "caution": "Some of these results are doubtful; see the notes after them.", "values": {"magnetic_order": "ferromagnetic", "kind_of_order_is_decided_in_this_method": false, "net_moment_μB_per_formula_unit": 4.0, "magnetisation_T": 0.23, "site_moments_μB": {"Cr": 3.15}, "with_spin_orbit": {"sizes_of_spin_moments_μB": {"Cr": 3.15}, "net_spin_moment_μB_per_formula_unit": 4.0}, "without_it_on_the_same_k_points": {"sizes_of_spin_moments_μB": {"Cr": 3.15}, "net_spin_moment_μB_per_formula_unit": 4.0}}, "structure": {"cell": {"a": 4.976, "b": 5.408, "c": 8.774, "alpha": 75.84, "beta": 87.84, "gamma": 63.07}, "sites": [["Cr", "1a", 0, 0, 0], ["Ta", "2i", 0.2239, 0.5175, 0.7232], ["F", "2i", 0.1891, 0.2595, 0.9237], ["F", "2i", 0.191, 0.2542, 0.2793], ["F", "2i", 0.1922, 0.2688, 0.6215], ["F", "2i", 0.2532, 0.7405, 0.8675], ["F", "2i", 0.2884, 0.746, 0.5475], ["F", "2i", 0.3514, 0.7116, 0.2144]], "relaxed_in": "r²SCAN+U+rVV10 (U = 1 eV on Cr)", "starting_structure": "a guess, made by putting other elements into another crystal's structure, and relaxing or resizing it with learned potentials"}, "ground_state": {"method": "r²SCAN+U+rVV10", "program": "dft", "energy_above_hull_meV_per_atom": 0}, "notes_on_the_results": {"notes": ["The lowest orders that were compared lie within 1 meV per magnetic atom of each other, so in this method the crystal would order only below about 10 K, if at all, unless other pairs of spins couple more strongly.", "The lowest calculated mixture of competing phases rests on the fitted energy of Cr, with which that metal's compounds are usually off by 0.1 eV for each of its atoms, and seldom by over 0.3. Alloys and other metal-rich compounds of Cr are left out in r²SCAN+U+rVV10, and one of them might lower the mixture.", "The magnetic order is undecided, since the lowest states are too close to rank with confidence. One of them has opposed spins and no net moment, and the values are for another.", "This is the lowest state found from 12 collinear starts. With the full k-points, and relaxed only where that promised a gain, the best other state, in which the share of Cr–Cr pairs that are opposed is none at 4.98 Å, all at 5.41 Å and all at 8.77 Å, lies within 0.1 meV per Cr of it.", "The electrons with a U may settle in several states, and this is the lowest that a search found in this cell."]}}